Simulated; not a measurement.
{"formula": "Sr4As", "space_group": "Pm-3m", "property": "plasma frequency and Fermi velocity", "method": {"name": "r²SCAN+rVV10", "program": "The DFT code and BoltzTraP2 26.3.1", "known_error": "In our tests on 28 metals, its plasma frequencies missed the measured ones by 13% in the median and were mostly too high, most of all in the magnets Fe and FeSn, at 1.7 and 2.6 times the measured."}, "notes": ["BoltzTraP2 interpolated the bands from 110 irreducible k-points. The sums over the Fermi surface are at 300 K, without spin–orbit coupling. The plasma frequency is Drude's, unscreened. All electrons are taken to have one mean free path λ, which isn't calculated. Correlations that make electrons heavier are left out.", "These are the figures of the magnetic order that is given, and can change much with that order."], "caution": "The crystal's structure or ground state is in some doubt; see the notes after the results.", "values": {"plasma_frequency_eV": 1.51, "rms_fermi_velocity_1e5_m_per_s": 2.63, "resistivity_times_mean_free_path_1e-16_ohm_m2": 64.2, "spin_polarisation_of_current_percent": -30}, "structure": {"cell": {"a": 6.17}, "sites": [["Sr", "1a", 0, 0, 0], ["Sr", "3c", 0, 0.5, 0.5], ["As", "1b", 0.5, 0.5, 0.5]], "relaxed_in": "r²SCAN+rVV10", "starting_structure": "a calculated one from the Alexandria database"}, "ground_state": {"method": "r²SCAN+rVV10", "program": "dft", "energy_above_hull_meV_per_atom": 115, "magnetic_order": "ferromagnetic", "kind_of_order_is_decided_in_this_method": false}, "notes_on_the_results": {"notes": ["The mean plasma frequency is 0.89 eV for the majority spin and 1.21 eV for the minority spin, which add in squares. In these sums the two spins have 0.10 and 0.49 states per eV and atom, with root-mean-square velocities of 3.73 and 2.33 × 10⁵ m/s. With one relaxation time, the current's spin polarisation is 30%, in favour of the minority spin.", "The remaining notes are on the crystal's structure and ground state.", "The magnetic order is undecided, since the lowest states are too close to rank with confidence. DFT often gives a metal weak moments that the real one lacks, so this one's may not be real."]}, "run_times": {"this_property": ["r²SCAN+rVV10 single point with band energies (5 atoms, 8×8×8 k-mesh, bands at 28 k-points, spin-polarised): 36 s on 4 vCPUs (Intel Xeon).", "r²SCAN+rVV10 single point with band energies, 4 runs (5 atoms, 8×8×8 k-mesh, spin-polarised): from 9 s (bands at 44 k-points) to 23 s (bands at 110 k-points) on 16 vCPUs, summing to 62 s.", "BoltzTraP2, band interpolation and Boltzmann transport, 3 runs (5 atoms, 9 bands): from 3 s (28 irreducible k-points) to 5 s (110 irreducible k-points) on 4 vCPUs (AMD EPYC), summing to 12 s.", "Together these used 20 vCPU-minutes."]}}